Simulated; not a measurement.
{"formula": "Ag2Ga5Al5", "space_group": "C2/m", "property": "relaxed structure and formation energy", "method": {"name": "r²SCAN", "program": "dft", "known_error": "On alloys and other crystals with few anions or none in our tests, it missed measured formation enthalpies by 0.05 eV per atom and volumes by 1.5% on average. Its competing phases and elements may have used any of our builds. Put on one zero, their energies agreed within 0.13 meV per atom in nine of ten, but about one magnetic run in fifty ended in another state."}, "notes": ["A learned potential took the relaxation's first steps, and DFT finished it. No distortion of lower symmetry was looked for, except any that an order of spins or orbitals brings, so the crystal may be unstable against one.", "The hull is built from a list of measured and predicted phases of these elements, in the same method. Most of those were relaxed by a learned potential and then loosely by DFT, which in a few left the potential's cell as it was.", "In our tests the cohesive energies of 22 transition metals missed by 0.4 eV per atom on average, and a compound carries its elements' errors in proportion.", "The states at the Fermi level are averaged over about 0.1 eV.", "A label such as Ga1 counts that element's sites, in the structure's order.", "The formation energy is relative to fcc Ag, α-Ga and fcc Al.", "Our list of phases has no other structure of this formula, so none was compared."], "caution": "Some of these results are doubtful; see the notes after them.", "structure": {"cell": {"a": 12.322, "b": 4.864, "c": 7.35, "beta": 106.18}, "sites": [["Ag", "4i", 0.3615, 0, 0.7101], ["Ga", "2a", 0, 0, 0], ["Ga", "4i", 0.1126, 0, 0.4919], ["Ga", "4i", 0.1918, 0, 0.8804], ["Al", "2d", 0, 0.5, 0.5], ["Al", "4i", 0.2691, 0, 0.3006], ["Al", "4i", 0.4173, 0, 0.0951]], "relaxed_in": "r²SCAN", "before_relaxation": {"source": "a calculated one from the Alexandria database", "space_group": "C2/m", "cell": {"a": 12.399, "b": 4.923, "c": 7.531, "beta": 108.09}, "sites": [["Ag", "4i", 0.3616, 0, 0.7116], ["Ga", "2a", 0, 0, 0], ["Ga", "4i", 0.1099, 0, 0.4848], ["Ga", "4i", 0.1879, 0, 0.8722], ["Al", "2d", 0, 0.5, 0.5], ["Al", "4i", 0.2659, 0, 0.2971], ["Al", "4i", 0.415, 0, 0.0968]]}}, "values": {"formation_energy_eV_per_atom": 0.121, "energy_above_hull_meV_per_atom": 135, "cohesive_energy_eV_per_atom": 3.04, "band_gap_eV": 0.0, "states_at_fermi_level_per_eV_per_atom": 0.35, "unenhanced_sommerfeld_coefficient_mJ_per_K2_per_mol_of_atoms": 0.82, "density_g_per_cm3": 5.49, "volume_Å3_per_atom": 17.63, "magnetic_order": "none", "dimensions_of_bonding": 3, "is_polar": false, "nearest_neighbours_Å": {"Ag–Al": 2.6, "Al–Al": 2.67, "Ga–Al": 2.68, "Ag–Ga": 2.72, "Ga–Ga": 2.74}, "neighbours": {"Ag": "6 Al at 2.60 to 2.91 Å and 6 Ga at 2.72 to 3.37 Å [distorted anticuboctahedron]", "Ga1": "2 Ga at 2.74 Å, 4 Al at 2.80 Å and 4 Ag at 3.37 Å", "Ga2": "5 Al (1 at 2.68, 2 at 2.81 and 2 at 3.02 Å), 2 Ga at 2.75 and 2.81 Å and 3 Ag (2 at 2.91 and 1 at 3.04 Å)", "Ga3": "1 Ag at 2.72 Å, 4 Ga (1 at 2.74, 1 at 2.75 and 2 at 3.11 Å) and 6 Al at 2.79 to 2.97 Å", "Al1": "2 Ag at 2.60 Å, 4 Ga at 2.81 Å and 4 Al (2 at 2.81 and 2 at 2.86 Å)", "Al2": "2 Al at 2.67 and 2.81 Å, 6 Ga at 2.68 to 3.02 Å and 3 Ag (2 at 2.90 and 1 at 2.91 Å)", "Al3": "3 Al (1 at 2.67, 1 at 2.77 and 1 at 2.86 Å), 2 Ag at 2.70 and 2.72 Å and 5 Ga (1 at 2.79, 2 at 2.80 and 2 at 2.81 Å)"}, "lowest_mixture_of_other_formulas": [{"formula": "Ga", "share_of_atoms": 0.417}, {"formula": "AgAl", "space_group": "Pmmn", "share_of_atoms": 0.333, "formation_energy_eV_per_atom": -0.043, "structure_is_from": "Alexandria"}, {"formula": "Al", "share_of_atoms": 0.25}], "energy_above_that_mixture_meV_per_atom": 135}, "notes_on_the_results": {"notes": ["In a separate calculation of its elastic constants at 0 K, a strain lowered the structure's energy, so it came out mechanically unstable. These values are for it undistorted.", "No moments survive from a start with parallel spins."]}, "run_times": {"relaxation_and_ground_state": ["The learned potential PET-MAD, first guess at the structure, which DFT may not use (12 atoms): 12 s on 4 vCPUs (AMD EPYC).", "r²SCAN single point, 2 runs (12 atoms): 15 s (192 k-points, light settings) and 21 s (50 k-points, spin-polarised) on 4 vCPUs (Intel Xeon).", "r²SCAN single point, 2 runs (12 atoms): 6 s (480 k-points) and 11 s (192 k-points, spin-polarised, light settings) on 16 vCPUs.", "r²SCAN relaxation, 2 runs (12 atoms): 15 s (192 k-points, 7 steps) and 61 s (480 k-points, 11 steps) on 16 vCPUs (Intel Xeon).", "r²SCAN single point with band energies (12 atoms, 240 k-points, bands at 282 k-points): 13 s on 16 vCPUs (Intel Xeon).", "Together these used 31 vCPU-minutes."]}}